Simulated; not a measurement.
{"formula": "Ta2NbO7F", "space_group": "Cmmm", "property": "phonon spectrum", "method": {"name": "harmonic phonons by finite displacements in r²SCAN", "program": "Our DFT code for the forces and phonopy 4.13 for the interpolation, with our own scripts for the force constants and sums", "known_error": "In our tests of r²SCAN, 11 of 136 crystals with a measured structure had an imaginary mode, and in 7 crystals whose lowest mode was at 20i to 73i cm⁻¹, VASP's lay within 9 cm⁻¹ of it."}, "notes": ["The force constants are from frozen waves at 9 distinct wavevectors, on a superlattice that is at least 12 Å across.", "The LO–TO splitting is from Born charges and ε∞ found by perturbation theory in our DFT code with r²SCAN.", "The optical frequencies at Γ are without the shift of the longitudinal modes.", "The zone's boundary is listed only where a wave doubles the cell.", "The dispersion's lines are in the reciprocal axes of the conventional cell, and run from Γ up to the wave that doubles the primitive cell. A point with * is interpolated, which is least sure for the lowest branches, and can make a real mode imaginary. At ζ = 0 the longitudinal modes have their shift for that direction.", "A negative frequency is an imaginary one.", "Wavevectors q are in the reciprocal axes of the conventional cell. After ≡ comes the shortest equivalent one.", "The values leave out spin–orbit coupling.", "The remaining notes are on the crystal's structure and ground state.", "The gap in r²SCAN is typically 20 to 30% too narrow, by our tests."], "caution": "Some of these results are doubtful; see the notes after them.", "values": {"has_imaginary_modes": true, "most_imaginary_frequency_cm-1": -193, "most_imaginary_at": "Γ", "highest_frequency_cm-1": 985, "optical_frequencies_at_gamma_cm-1": [-193, -78, 41, 89, 143, 164, 184, 203, 204, 212, 215, 259, 262, 264, 276, 304, 309, 318, 368, 428, 430, 458, 481, 491, 497, 518, 551, 692, 738, 880], "highest_longitudinal_frequency_at_gamma_cm-1": 962, "frequencies_at_zone_boundary_cm-1": {"q = (1, 0, 0) ≡ (0, 1, 0)": [-181, -11, 36, 44, 105, 108, 130, 161, 172, 189, 189, 191, 212, 219, 234, 248, 249, 298, 299, 326, 328, 415, 452, 465, 474, 500, 505, 525, 569, 645, 657, 832, 863], "q = (1/2, 1/2, 0)": [-179, 29, 40, 42, 97, 118, 134, 177, 178, 179, 191, 196, 197, 230, 234, 259, 266, 266, 308, 314, 354, 357, 430, 450, 489, 490, 497, 518, 559, 673, 757, 773, 845], "q = (0, 0, 1/2)": [39, 44, 103, 135, 137, 161, 183, 191, 226, 226, 236, 272, 279, 297, 323, 332, 344, 364, 368, 406, 407, 409, 453, 454, 467, 472, 525, 635, 675, 686, 912, 952, 985], "q = (1, 0, 1/2) ≡ (0, 1, 1/2)": [50, 60, 108, 124, 128, 179, 193, 222, 227, 232, 272, 273, 280, 283, 298, 327, 335, 371, 386, 388, 426, 427, 437, 482, 485, 501, 546, 632, 639, 723, 907, 948, 970], "q = (1/2, 1/2, 1/2)": [89, 96, 111, 119, 131, 171, 177, 191, 207, 244, 267, 280, 285, 307, 308, 330, 333, 345, 378, 393, 402, 433, 447, 451, 469, 501, 583, 624, 689, 694, 925, 943, 957]}, "dispersion_cm-1": {"(ζ, 0, 0)": {"ζ = 0": [-193, -69, 0, 0, 0, 41, 89, 143, 184, 203, 203, 212, 215, 259, 261, 264, 276, 296, 304, 309, 318, 368, 428, 442, 458, 481, 491, 518, 551, 692, 738, 758, 880], "ζ = 1/2*": [-179, 38, 43, 76, 96, 107, 123, 157, 182, 187, 192, 198, 203, 230, 237, 259, 260, 268, 306, 310, 344, 366, 453, 458, 482, 495, 496, 515, 540, 675, 761, 772, 844], "ζ = 1": [-181, -11, 36, 44, 105, 108, 130, 161, 172, 189, 189, 191, 212, 219, 234, 248, 249, 298, 299, 326, 328, 415, 452, 465, 474, 500, 505, 525, 569, 645, 657, 832, 863]}, "(0, ζ, 0)": {"ζ = 0": [-193, -78, 0, 0, 0, 41, 89, 164, 184, 203, 204, 212, 214, 259, 262, 264, 276, 278, 304, 309, 326, 428, 430, 436, 458, 481, 497, 518, 551, 656, 692, 800, 880], "ζ = 1/2*": [-187, -22, 37, 39, 67, 113, 121, 137, 161, 173, 189, 211, 221, 228, 258, 260, 278, 287, 289, 321, 331, 418, 442, 450, 463, 498, 511, 525, 538, 657, 675, 812, 875], "ζ = 1": [-181, -11, 36, 44, 105, 108, 130, 161, 172, 189, 189, 191, 212, 219, 234, 248, 249, 298, 299, 326, 328, 415, 452, 465, 474, 500, 505, 525, 569, 645, 657, 832, 863]}, "(0, 0, ζ)": {"ζ = 0": [-111, -78, 0, 0, 0, 41, 143, 164, 184, 202, 204, 212, 215, 259, 262, 264, 276, 304, 309, 318, 368, 383, 429, 430, 458, 481, 491, 497, 551, 692, 738, 880, 962], "ζ = 1/4": [32, 37, 73, 149, 158, 174, 185, 193, 197, 203, 221, 232, 236, 253, 262, 300, 316, 329, 352, 369, 374, 410, 422, 465, 474, 486, 530, 619, 632, 683, 827, 915, 976], "ζ = 1/2": [39, 44, 103, 135, 137, 161, 183, 191, 226, 226, 236, 272, 279, 297, 323, 332, 344, 364, 368, 406, 407, 409, 453, 454, 467, 472, 525, 635, 675, 686, 912, 952, 985]}}, "density_of_states": {"bin_width_cm-1": 50, "percent_of_modes": [1, 5, 10, 10, 11, 11, 9, 5, 7, 8, 4, 3, 3, 4, 1, 1, 1, 2, 3, 1], "percent_imaginary": 0.9}, "mean_frequency_cm-1": null, "zero_point_energy_meV_per_atom": null, "vibrational_entropy_J_per_K_mol_atoms": null, "isochoric_heat_capacity_J_per_K_mol_atoms": null}, "structure": {"cell": {"a": 6.445, "b": 10.713, "c": 3.842}, "sites": [["Ta", "4i", 0, 0.3019, 0], ["Nb", "2a", 0, 0, 0], ["O", "2d", 0, 0, 0.5], ["O", "4j", 0, 0.3147, 0.5], ["O", "8p", 0.1913, 0.1464, 0], ["F", "2b", 0.5, 0, 0]], "relaxed_in": "r²SCAN", "starting_structure": "a calculated one, made by putting other elements into a structure from the Materials Project or the Crystallography Open Database and relaxing it with the learned potential PET-OMat"}, "ground_state": {"method": "r²SCAN", "program": "our DFT code", "energy_above_hull_meV_per_atom": 11, "magnetic_order": "none"}, "notes_on_the_results": {"notes": ["There are imaginary modes at 3 of the 9 wavevectors that were calculated. The lowest calculated mode is 193i cm⁻¹ at Γ. It has 67% of its kinetic energy on Nb and 32% on O, and moves the atoms mostly along c. Nb moves furthest. So the crystal would distort at 0 K, unless zero-point motion prevents it. Heat can make such a structure stable, which harmonic phonons can't show.", "The sums over the modes don't count as values, since they need every mode to be real. With every imaginary mode, which is 0.9% of all, taken as a real one of the same size, the sums over the zone give a mean frequency of 364 cm⁻¹, a zero-point energy of 67.7 meV per atom, and at 298 K an entropy of 19.9 and a heat capacity of 19.0 J/(K·mol of atoms)."]}, "run_times": {"this_property": ["Our DFT code, r²SCAN single point (11 atoms, 256 k-points): 13 s on 4 vCPUs (AMD EPYC).", "Our DFT code, r²SCAN single point, 74 runs: from 8 s (11 atoms, 256 k-points) to 53 s (44 atoms, 64 k-points) on 16 vCPUs (AMD EPYC), summing to 27 min.", "Our DFT code, r²SCAN DFPT permittivity and Born charges with their ground state (11 atoms, 120 k-points, further k-points of its own for the field's response): 10 s on 16 vCPUs (AMD EPYC).", "phonopy, phonon spectrum and thermal properties from given force constants (11 atoms): 7 s on 4 vCPUs (Intel Xeon).", "phonopy, phonon density of states from given force constants (11 atoms): 4 s on 4 vCPUs (Intel Xeon).", "phonopy, phonon dispersion from given force constants (11 atoms): 2 s on 4 vCPUs (Intel Xeon).", "Together these used 7.4 vCPU-hours."]}}